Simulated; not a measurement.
{"conductor": "Mo (bcc)", "boundary": "Σ9 (221)[1-10] symmetric tilt boundary", "disorientation_deg": 38.9, "guest": "W", "series": ["The resistance that guests add to the Σ9 (221)[1-10] symmetric tilt boundary of Mo (bcc)", "The resistance that W adds to conductors' grain boundaries"], "method": "Landauer transmission at zero bias between two semi-infinite perfect crystals, from plane-wave PAW DFT in our DFT code, in r²SCAN, PBEsol and LAK (the meta-GGA of Lebeda, Aschebrock and Kümmel), all on one structure. The junction's potential comes from a slab of 95 atoms, with about 15 Å or more of each crystal, k-points that span 38 Å or more, a Gaussian smearing of 0.1 eV and no search for lower electronic states. Each crystal's potential comes from a bulk run of its own. The plane waves fade out smoothly around 450 eV in r²SCAN, 330 eV in PBEsol and 570 eV in LAK. The conductance per area, G, is averaged over the electrons' energies at 300 K, with the atoms at rest, and is summed over 866 inequivalent k-points in r²SCAN, which the program refined. With G₁ and G₂ the perfect crystals' ballistic conductances, the specific resistance is 1/G − (1/G₁ + 1/G₂)/2, a formula that takes the arriving electrons' directions to be randomised. 1 fΩ m² is 10⁻¹⁵ Ω m². Those sizes and methods are of the cell with 3.36 guests per nm². The clean boundary has the same cutoffs, in its own repeat.", "structure_found_by": "The clean boundary is flat, ordered and at 0 K. 2,427 trials on interatomic potentials, ranked by the learned potential PET-MAD, proposed its forms. r²SCAN relaxed the best in a periodic bicrystal, whose boundaries are about 13 Å apart, and this is the lowest that ended soundly, or the simplest that ties with it. It was then set between two perfect crystals at r²SCAN's lattice, which were held at the offset of that bicrystal's grains, and r²SCAN relaxed the 20 Å between them again, in a slab with about 7 Å or more of each. At 1.12 guests per nm², a learned potential proposed the guest's sites, r²SCAN relaxed 12 of them, and the lowest sound one was taken. Each denser cell starts from that site in a smaller repeat, with no new search, so it needn't be the lowest form at its coverage, and whether it would form wasn't calculated. Every cell was relaxed as a bicrystal with guests at one of its two boundaries, whose grains could part and slide, and then between perfect crystals as the clean one was. The guests are an ordered array, and not a random one. The dilute guest had no moment over 0.1 μB, so no cell has spin.", "tests": "On 15 ordered grain boundaries in 11 conductors, 25 Å of each crystal in the slab changed the resistance by at most 0.5%. Relaxing a region about 10 Å thicker around each of those boundaries changed its resistance by at most 2%. As a second code, SIESTA with TBtrans repeated 200 of our smaller ordered boundaries in PBEsol, on the same structures and by the same formula. Of those, 95 had a guest, and 183 were drawn at random. It gave no result on 2 more. Our DFT code's whole resistance differed from SIESTA's by a median 1.3%, and by at most 20%. In seven null tests, in which the guest was the host's own atom in a shaken supercell, the resistance came within 1.5% of the clean boundary's, and our margin for a real change is twice that. Without the refined run, what the guests add in the main method moved by a median 0.2% of the clean boundary's resistance, and by at most 3%, in 51 cells of 19 cases. A null test at copper's coherent twin was then 3.6% off, so without that run the margin is 7% at a boundary that reflects under a tenth.", "lab_check": "We found no usable measurement of what a known amount of an impurity adds to a boundary's resistance. On elemental metals' clean boundaries this method missed its lab check, as in earlier studies, since real polycrystals resisted up to several times as much.", "the_dilute_site": {"about": "In r²SCAN, PBEsol and RPBE, on r²SCAN's structures, scaled to each method's lattice, at a fixed length and at 0 K. A negative energy favours the boundary over the guest's lowest site in the bulk. In 20 tests, twice the area moved such an energy by about 0.04 eV on average (3 to 6% of the mean size), and by 0.2 eV at most. The lab check above isn't of these energies.", "sort": "in place of Mo", "distance_from_the_boundary's_plane_A": 3.77, "segregation_energy_eV": {"r²SCAN": 0.0, "PBEsol": 0.0, "RPBE": 0.0}}, "by_coverage": [{"guests_per_nm2": 1.12, "guests'_spacing_along_their_rows_and_between_those_A": [9.5, 9.4], "doubts": ["Some of these results are doubtful; see the notes after them."], "results": {"r²SCAN": {"specific_resistance_fOhm_m2": 0.898, "conductance_per_fOhm_m2": 0.5768, "perfect_crystal's_ballistic_conductance_per_fOhm_m2": 1.2, "percent_of_channels_reflected": 51.8, "program's_estimate_of_the_k_sum's_error_in_the_conductance_percent": 0.8}, "PBEsol": {"specific_resistance_fOhm_m2": 0.849, "conductance_per_fOhm_m2": 0.6038, "perfect_crystal's_ballistic_conductance_per_fOhm_m2": 1.24, "percent_of_channels_reflected": 51.3, "program's_estimate_of_the_k_sum's_error_in_the_conductance_percent": 0.8}, "LAK": {"specific_resistance_fOhm_m2": 0.948, "conductance_per_fOhm_m2": 0.5504, "perfect_crystal's_ballistic_conductance_per_fOhm_m2": 1.15, "percent_of_channels_reflected": 52.2, "program's_estimate_of_the_k_sum's_error_in_the_conductance_percent": 0.8}}, "clean_boundary's_specific_resistance_fOhm_m2": {"r²SCAN": 0.894, "PBEsol": 0.846, "LAK": 0.944}, "added_resistance_fOhm_m2": {"r²SCAN": 0.004, "PBEsol": 0.003, "LAK": 0.004}, "added_as_percent_of_the_clean": {"r²SCAN": 0, "PBEsol": 0, "LAK": 0}, "agreement": "The change is within our margin of 3% in every method.", "in_r²SCAN": {"guest's_neighbours_within_1.25_times_its_shortest_bonds_A": {"Mo": [2.72, 2.72, 2.73, 2.73, 2.74, 2.74, 2.75, 2.8, 3.08, 3.08, 3.14, 3.15, 3.15, 3.16]}, "widening_over_the_clean_boundary_A": 0.0, "grains'_slide_from_the_start_A": 0.01, "largest_change_in_a_distance_under_3.5_A_from_the_start_A": 0.02, "guest's_Bader_charge_e": -0.14}, "notes_on_the_results": {"doubts": ["In r²SCAN and PBEsol and LAK this cell or the clean one lacks the second, refined self-consistent run, so their difference is less sure.", "In the transmission's longer slab r²SCAN leaves a force of 0.11 eV/Å on a relaxed atom."]}}, {"guests_per_nm2": 3.36, "guests'_spacing_along_their_rows_and_between_those_A": [4.5, 6.7], "doubts": ["Some of these results are doubtful; see the notes after them."], "results": {"r²SCAN": {"specific_resistance_fOhm_m2": 0.894, "conductance_per_fOhm_m2": 0.5786, "perfect_crystal's_ballistic_conductance_per_fOhm_m2": 1.2, "percent_of_channels_reflected": 51.7, "program's_estimate_of_the_k_sum's_error_in_the_conductance_percent": 0.8}, "PBEsol": {"specific_resistance_fOhm_m2": 0.846, "conductance_per_fOhm_m2": 0.6044, "perfect_crystal's_ballistic_conductance_per_fOhm_m2": 1.24, "percent_of_channels_reflected": 51.2, "program's_estimate_of_the_k_sum's_error_in_the_conductance_percent": 0.8}, "LAK": {"specific_resistance_fOhm_m2": 0.943, "conductance_per_fOhm_m2": 0.5518, "perfect_crystal's_ballistic_conductance_per_fOhm_m2": 1.15, "percent_of_channels_reflected": 52.0, "program's_estimate_of_the_k_sum's_error_in_the_conductance_percent": 0.7}}, "clean_boundary's_specific_resistance_fOhm_m2": {"r²SCAN": 0.894, "PBEsol": 0.846, "LAK": 0.944}, "added_resistance_fOhm_m2": {"r²SCAN": 0.0, "PBEsol": 0.001, "LAK": -0.001}, "added_as_percent_of_the_clean": {"r²SCAN": 0, "PBEsol": 0, "LAK": 0}, "agreement": "The change is within our margin of 3% in every method.", "in_r²SCAN": {"guest's_neighbours_within_1.25_times_its_shortest_bonds_A": {"Mo": [2.72, 2.72, 2.73, 2.73, 2.74, 2.74, 2.76, 2.8, 3.08, 3.08, 3.14, 3.15, 3.15, 3.15]}, "widening_over_the_clean_boundary_A": 0.0, "grains'_slide_from_the_start_A": 0.01, "largest_change_in_a_distance_under_3.5_A_from_the_start_A": 0.04, "guest's_Bader_charge_e": -0.15}, "notes_on_the_results": {"doubts": ["In r²SCAN and PBEsol and LAK this cell or the clean one lacks the second, refined self-consistent run, so their difference is less sure.", "In the transmission's longer slab r²SCAN leaves a force of 0.11 eV/Å on a relaxed atom."]}}], "the_boundary": {"about": "In r²SCAN, for the clean boundary in the periodic bicrystal. A bond joins atoms within 3.8 Å. An atom is disturbed if its neighbours lie, as a root mean square, over a tenth of the shortest bond from their places in either grain.", "lattice_constants_A": [3.151, 3.151, 3.151], "energy_J_m2": 2.258, "excess_volume_A3_per_A2": 0.25, "repeat's_area_A2": 29.8, "the_boundary's_plane_is": "no mirror or glide plane", "disturbed_atoms_per_nm2": 33.6, "net_bonds_missing_per_nm2": 13.4, "shortest_distances_A": {"bicrystal": {"Mo–Mo": 2.41}, "bulk": {"Mo–Mo": 2.73}}}, "structure_at_3.36_guests_per_nm2": {"guest's_place_among_the_atoms_between_counted_from_0": 11, "repeat_in_the_plane_A": [[4.4559, 0.0, 0.0], [2.2279, 6.6838, 0.0]], "lower_crystal": {"fills_the_heights_below_A": 3.032, "vectors_A": [[-4.4559, 0.0, 0.0], [-2.2279, -6.6838, 0.0], [-2.2279, -1.4853, 0.5251]], "atoms_A": [["Mo", 2.226, 1.369, 6.446]]}, "atoms_between_A": [["Mo", 4.454, 3.593, 3.296], ["Mo", 2.226, 2.115, 3.823], ["Mo", 4.454, 0.627, 4.343], ["Mo", 4.454, 5.831, 4.866], ["Mo", 2.226, 4.344, 5.394], ["Mo", 4.454, 2.859, 5.919], ["Mo", 2.226, 1.371, 6.435], ["Mo", 2.226, 6.568, 6.978], ["Mo", 4.454, 5.084, 7.494], ["Mo", 2.226, 3.589, 8.017], ["Mo", 4.454, 2.119, 8.529], ["W", 2.226, 0.621, 9.086], ["Mo", 2.226, 5.822, 9.591], ["Mo", 4.454, 4.351, 10.159], ["Mo", 2.226, 2.864, 10.639], ["Mo", 4.454, 1.432, 11.05], ["Mo", 4.454, 6.499, 11.77], ["Mo", 2.226, 5.027, 12.077], ["Mo", 4.453, 0.829, 13.382], ["Mo", 2.224, 2.336, 13.405], ["Mo", 4.452, 3.848, 13.812], ["Mo", 2.224, 5.255, 14.638], ["Mo", 2.224, 0.078, 15.135], ["Mo", 4.452, 1.646, 15.695], ["Mo", 2.224, 3.095, 16.107], ["Mo", 4.452, 4.576, 16.665], ["Mo", 2.224, 6.043, 17.224], ["Mo", 2.224, 0.864, 17.732], ["Mo", 4.452, 2.356, 18.246], ["Mo", 2.224, 3.837, 18.779], ["Mo", 4.452, 5.322, 19.307], ["Mo", 4.452, 0.13, 19.828], ["Mo", 2.224, 1.617, 20.356], ["Mo", 4.451, 3.099, 20.88], ["Mo", 2.224, 4.583, 21.406], ["Mo", 4.451, 6.07, 21.923], ["Mo", 4.451, 0.863, 22.454]], "upper_crystal": {"fills_the_heights_above_A": 22.714, "vectors_A": [[4.4559, 0.0, 0.0], [2.2279, 6.6838, 0.0], [2.2279, 1.4853, 0.5251]], "atoms_A": [["Mo", 4.451, 5.323, 19.3]]}}, "notes_on_the_results": {"doubts": ["In r²SCAN the guest hardly binds to this boundary, if at all, so it wouldn't gather there. Its site lies 3.8 Å from the plane, inside a grain."]}, "run_times": ["r²SCAN relaxation between two leads, in our DFT code (63 atoms): 13 s on one H200.", "r²SCAN relaxation of a bicrystal and its third vector, in our DFT code, 2 runs (144 atoms): 137 to 297 s each on 32 vCPUs (AMD EPYC 9755).", "r²SCAN relaxation between two leads, in our DFT code, 2 runs (63 to 189 atoms): 187 to 538 s each on 32 vCPUs (AMD EPYC, AMD EPYC 9755).", "transmission in our DFT code, with no result as it passed its time limit: 36,004 s on 32 vCPUs (Intel Xeon).", "r²SCAN transmission in our DFT code, 2 runs (95 to 285 atoms): 70 to 784 s each on one H100.", "PBEsol transmission in our DFT code, 3 runs (95 to 285 atoms): 1,348 to 11,363 s each on 32 vCPUs (Intel Xeon).", "LAK transmission in our DFT code, in which at least one calculation stopped for want of memory: 782 s on 32 vCPUs (Intel Xeon).", "LAK transmission in our DFT code, 2 runs (95 to 285 atoms): 82 to 799 s each on one H100.", "r²SCAN relaxation of a bicrystal and its third vector, in our DFT code, 2 runs (48 atoms): 133 to 146 s each on 16 vCPUs (AMD EPYC 9755, Intel Xeon).", "r²SCAN transmission in our DFT code (95 atoms): 2,995 s on 32 vCPUs (Intel Xeon).", "LAK transmission in our DFT code (95 atoms): 2,397 s on 32 vCPUs (AMD EPYC 9755)."]}